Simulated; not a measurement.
{"formula": "Yb2Ge2O7", "space_group": "Fd-3m", "property": "effective masses", "method": {"name": "r²SCAN without spin–orbit coupling or phonons, as the bare bands' conductivity masses, averaged over each edge's carriers at 300 K", "program": "The DFT code and BoltzTraP2 26.3.1"}, "notes": ["The distance to the next band is the least at one k-point, among the states within 0.1 eV of the edge.", "A density-of-states mass is that of one band with both spins which would hold as many carriers.", "Spin–orbit coupling on its heavy atoms can change the masses markedly.", "The moments are held in their order, which a real crystal may have lost at 300 K. Another order, even of nearly the same energy, can halve or double a heavy mass.", "Coordinates of k are in the reciprocal axes of the conventional cell.", "The remaining notes are on the crystal's structure and ground state.", "r²SCAN binds trivalent Yb too weakly, by about 0.6 eV for each Yb atom beyond its usual error, and divalent YbCl₂ by 0.4, in our tests against measurement. It also puts Yb's filled 4f levels too high, which narrows the gap of a compound of divalent Yb or closes it.", "Beside the open 4f shell of trivalent Ce, Eu or Yb, the gap in r²SCAN usually opens at the 4f levels, and was 4 to 8 times too narrow in our tests on five oxides.", "With spin–orbit coupling a gap in r²SCAN is usually too narrow, so it needn't be nearer the real one than the gap without.", "r²SCAN can choose the wrong magnetic order, or give one to a crystal that really has none."], "caution": "Some of these results are doubtful; see the notes after them.", "structure": {"origin_choice": 2, "cell": {"a": 9.83}, "sites": [["Yb", "16c", 0, 0, 0], ["Ge", "16d", 0.5, 0.5, 0.5], ["O", "8a", 0.125, 0.125, 0.125], ["O", "48f", 0.4222, 0.125, 0.125]], "relaxed_in": "r²SCAN", "starting_structure": "a measured one from the Crystallography Open Database"}, "values": {"electron_mass_mₑ": 12, "electron_density_of_states_mass_mₑ": 6.6, "effective_density_of_conduction_states_at_300_K_per_cm3": 4.2e+20, "conduction_bottom_at": "Γ", "distance_to_the_next_conduction_band_of_its_spin_eV": 0.03, "distance_to_the_conduction_bottom_of_the_other_spin_eV": 2.97, "hole_mass_mₑ": 24, "hole_density_of_states_mass_mₑ": 15, "effective_density_of_valence_states_at_300_K_per_cm3": 1.4e+21, "valence_top_at": "Γ", "distance_to_the_next_valence_band_of_its_spin_eV": 0.0, "distance_to_the_valence_top_of_the_other_spin_eV": 0.33}, "ground_state": {"method": "r²SCAN", "program": "dft", "energy_above_hull_meV_per_atom": 0, "magnetic_order": "ferromagnetic", "kind_of_order_is_decided_in_this_method": false}, "notes_on_the_results": {"notes": ["Three bands of one spin meet at the valence top.", "HSE06 puts the conduction bottom at L, so the electrons' masses may differ from these.", "HSE06 puts the valence top near k = (0.67, 0.67, 0), so the holes' masses may differ from these.", "The gap of these bands, 0.81 eV, is well under HSE06's, 4.58, so their edges may be other states than the real ones, or have other shapes.", "The remaining notes are on the crystal's structure and ground state.", "The magnetic order is undecided, since the lowest states are too close to rank with confidence.", "The gap depends on the order: in r²SCAN and on the same k-points, another state, with opposed spins and no net moment, has a gap that is 0.08 eV wider."], "on_the_method": {"known_error": "We have no test on magnets or on bands as narrow as its electrons' and holes', whose masses depend strongly on the functional, and whose real carriers often hop as small polarons."}}, "run_times": {"this_property": ["r²SCAN single point with band energies, 5 runs (22 atoms, 6×6×6 k-mesh, spin-polarised): from 26 s (bands at 10 k-points) to 86 s (bands at 320 k-points) on 16 vCPUs (AMD EPYC), summing to 4.8 min.", "BoltzTraP2, band interpolation and Boltzmann transport (22 atoms, 18 bands, 75 irreducible k-points): 10 s on 4 vCPUs (Intel Xeon).", "Together these used 78 vCPU-minutes."]}}